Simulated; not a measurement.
{"formula": "Sr2IrAl2", "space_group": "R-3m", "property": "electric field gradients and quadrupole couplings", "method": {"name": "r²SCAN", "program": "dft", "known_error": "These runs use the DFT code's usual PAW data, as the ground state did."}, "notes": ["The gradients are for atoms at rest. Vzz is the tensor's principal value of largest size. A coupling is the size of eQVzz/h, for the isotope's tabulated quadrupole moment Q (Stone, IAEA, INDC(NDS)-0833, 2021).", "Spin–orbit coupling is left out, which can move the gradients at and beside Ir. In our tests it moved some heavy elements' by next to nothing, and Bi's in Bi₂Se₃ by over half.", "The gradients are those of the magnetic state, whose order, uneven filling of the orbitals or slight distortion can give a site a gradient or an asymmetry that the structure's symmetry forbids. Where it makes a site's atoms differ, the largest is given. An NQR line leaves out the hyperfine field of that order, which would split it."], "caution": "Some of these results are doubtful; see the notes after them.", "values": {"sites": {"Sr": {"Vzz_1e21_V_per_m2": -1.12, "asymmetry": 0.0, "isotope": "87Sr", "quadrupole_coupling_size_MHz": 8.26, "highest_NQR_line_MHz": 1.38}, "Ir": {"Vzz_1e21_V_per_m2": 13.1, "asymmetry": 0.0, "Vzz_axis": "along c", "isotope": "191Ir", "quadrupole_coupling_size_MHz": 258, "highest_NQR_line_MHz": 129}, "Al": {"Vzz_1e21_V_per_m2": 4.14, "asymmetry": 0.0, "isotope": "27Al", "quadrupole_coupling_size_MHz": 14.7, "highest_NQR_line_MHz": 4.41}}}, "structure": {"cell": {"a": 4.279, "c": 28.895}, "sites": [["Sr", "6c", 0, 0, 0.4284], ["Ir", "3a", 0, 0, 0], ["Al", "6c", 0, 0, 0.3147]], "relaxed_in": "r²SCAN", "starting_structure": "a calculated one from the Alexandria database"}, "ground_state": {"method": "r²SCAN", "program": "dft", "energy_above_hull_meV_per_atom": null, "magnetic_order": "ferromagnetic", "kind_of_order_is_decided_in_this_method": false}, "notes_on_the_results": {"notes": ["At Ir, a coarser mesh of k-points changes the gradient by 6%.", "The gradient at Ir is less sure than the known error says.", "At Sr and Al, a coarser mesh of k-points may change the gradient by up to a quarter, or by 0.04 × 10²¹ V/m² where it is small.", "The remaining notes are on the crystal's structure and ground state.", "The magnetic order is undecided, since no order with opposed spins was tried. DFT often gives a metal weak moments that the real one lacks, so this one's may not be real.", "We don't give the energy above the hull, which is in doubt."]}, "run_times": {"this_property": ["r²SCAN single point with electric field gradients (5 atoms, 3,200 k-points, spin-polarised): 3.2 min on 4 vCPUs (Intel Xeon).", "r²SCAN single point with electric field gradients on a coarser k-mesh as a check, 3 runs (5 atoms, 1,350 k-points, spin-polarised): 94 s to 2.3 min each on 4 vCPUs (Intel Xeon), summing to 5.8 min.", "r²SCAN search for the lowest filling of the orbitals with electric field gradients on a coarser k-mesh as a check (5 atoms, 1,350 k-points, spin-polarised): 96 s on 4 vCPUs (Intel Xeon).", "Together these used 42 vCPU-minutes."]}}